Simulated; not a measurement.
{"formula": "C10H7FN2O2", "space_group": "P2_1", "property": "Bader charges", "method": {"name": "r²SCAN+rVV10, with Bader's analysis of the density", "program": "our DFT code", "known_error": "In our tests on over 100 crystals, our DFT code's and VASP's mean charges of an element differed by 0.01 e in the median, and by about 0.3 e at most, in perchlorates, where our DFT code's match a calculation with all the electrons."}, "notes": ["Sites are numbered by element in the order of the structure's list, and are given only where an element's atoms differ by 0.05 e or more.", "A Bader charge is not an oxidation state: in a salt it's usually smaller, and in an alloy it also counts how the atoms share the space.", "Our own script averages the atoms' charges, and gives any maximum of the density on a bond between two like atoms of a non-metal or metalloid to those atoms.", "The remaining notes are on the crystal's structure and ground state.", "In a crystal of molecules, the gap in r²SCAN+rVV10 was typically 35 to 45% narrower than by G₀W₀ in our tests."], "structure": {"cell": {"a": 3.674, "b": 6.184, "c": 18.682, "beta": 92.5}, "sites": [["C", "2a", 0.0241, 0, 0.2231], ["C", "2a", 0.0625, 0.2646, 0.1288], ["C", "2a", 0.0969, 0.6213, 0.9202], ["C", "2a", 0.1281, 0.2072, 0.2011], ["C", "2a", 0.1404, 0.3564, 0.8251], ["C", "2a", 0.1958, 0.4196, 0.8957], ["C", "2a", 0.2882, 0.3668, 0.2491], ["C", "2a", 0.3007, 0.7418, 0.5773], ["C", "2a", 0.415, 0.042, 0.6448], ["C", "2a", 0.441, 0.3496, 0.3159], ["H", "2a", 0.0614, 0.9493, 0.2783], ["H", "2a", 0.1482, 0.665, 0.9758], ["H", "2a", 0.1419, 0.4241, 0.1109], ["H", "2a", 0.1374, 0.0544, 0.5419], ["H", "2a", 0.2311, 0.1989, 0.808], ["H", "2a", 0.2917, 0.5317, 0.2292], ["H", "2a", 0.4993, 0.0145, 0.3497], ["O", "2a", 0.1895, 0.6256, 0.5285], ["O", "2a", 0.4274, 0.2304, 0.6648], ["N", "2a", 0.2634, 0.9647, 0.5818], ["N", "2a", 0.4867, 0.6758, 0.6389], ["F", "2a", 0.3572, 0.2784, 0.9424]], "relaxed_in": "r²SCAN+rVV10", "starting_structure": "a measured one from the Crystallography Open Database"}, "values": {"mean_charges_e": {"C": 0.44, "H": 0.21, "O": -1.25, "N": -1.33, "F": -0.7}, "charges_of_unlike_sites_e": {"C1": -0.01, "C2": -0.02, "C3": 0.02, "C4": 0.03, "C5": 0.01, "C6": 0.45, "C7": 0.03, "C8": 1.98, "C9": 1.53, "C10": 0.37, "H1": 0.08, "H2": 0.1, "H3": 0.06, "H4": 0.55, "H5": 0.08, "H6": 0.07, "H7": 0.54}, "mean_basin_volumes_Å3": {"C": 9.0, "H": 5.1, "O": 19.1, "N": 13.9, "F": 16.9}}, "ground_state": {"method": "r²SCAN+rVV10", "program": "our DFT code", "energy_above_hull_meV_per_atom": 236, "magnetic_order": "none"}, "notes_on_the_results": {"notes": ["The remaining notes are on the crystal's structure and ground state.", "Its volume ends 6% smaller than in the measured structure from which it began. The calculation leaves out thermal and zero-point expansion."]}, "run_times": {"this_property": ["Our DFT code, r²SCAN+rVV10 single point with Bader charges (44 atoms, 90 k-points): 12 s on 16 vCPUs (AMD EPYC)."]}}